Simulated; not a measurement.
{"subject": "Diffusion of one Zn adatom on Mg(0001)", "series": ["Adatoms on Mg(0001), in which the adatom changes", "Zn adatoms on metals' close-packed faces, in which the substrate's metal changes"], "substrate": "The cell has Mg₆₄ and one adatom, in 12.71 × 12.71 Å at 60°, and is 23.2 Å high. It was cut from the hcp crystal (a = 3.177 Å in r²SCAN+rVV10, and r²SCAN+rVV10's c/a of 1.618), with close-packed rows along x, and its lowest 32 atoms are held. The clean slab was relaxed in each semilocal method, also from one random shake, which found nothing lower by over 0.02 eV. No other reconstruction was tried, whatever the real face does.", "method": {"r²SCAN+rVV10": "Plane-wave PAW in the DFT code, with a cutoff of 450 eV (the middle of a smooth one), 3 × 3 k-points centred on Γ, Gaussian smearing of 0.15 eV extrapolated to zero, and a dipole correction. Sites and saddles were run without spin, unless a test of each found a lower magnetic state. Each site and saddle is converged to 0.03 eV/Å on DFT's own forces, and each saddle's DFT curvature along its path is negative or nearly zero, unless a doubt says otherwise. Forces had an SCF tolerance of 1e-6 eV an atom, which is looser than the default. Each energy had the default, and the program's search for lower electronic states.", "PBEsol": "Converged in the same way at its own lattice constant (-0.0%), with a cutoff of 420 eV. Its points began at r²SCAN+rVV10's, and it had no search of its own for other sites or paths.", "RPBE": "Converged in the same way at its own lattice constant (+1.7%), with a cutoff of 420 eV. Its points began at r²SCAN+rVV10's, and it had no search of its own for other sites or paths.", "search": "The learned potential PET-MAD-S v1.6.0, corrected to this case's 30 r²SCAN+rVV10 points, proposed the structures. From 6 unlike places it found 2 sites and traced 2 paths between sites, and 4 exchanges with one surface atom, of which DFT followed the lowest if it came within about 0.6 eV of the hops. Every energy here is DFT's, but which sites a saddle joins, and the stability of each point in other directions, rest on that corrected potential.", "left_out": "The energies have no zero-point or thermal part, and no spin–orbit coupling. The cell is neutral, and the surface has no defects but those named."}, "known_errors": ["Against 87 measured barriers on flat faces, mostly of metals, r²SCAN+rVV10's median error is 26% (0.08 eV), more often too high than too low, which misses our mark of 20%. Between cases that share an adatom or a substrate and differ by over 0.1 eV, it has the right order in 169 of 186 pairs, with a mean error of 47% of the mean difference. The measurements have errors too, and those of different laboratories sometimes differ severalfold. On the 67 that all three have, the median errors are 25% in r²SCAN+rVV10, 26% in PBEsol and 19% in RPBE.", "Against 26 measured adsorption energies of metal atoms, nearly all on metals, r²SCAN+rVV10's median error is 26% (0.53 eV; always guessing the measured median gives 15%), and it binds too strongly in 21. That misses our mark of 10%.", "A harder search from other starts, begun on another potential, was made for 24 random cases of this sort. It changed none of 31 barriers by over 0.03 eV, and 2 more had a value in only one of the searches. Rearranged structures are only met by chance, and it met one over 0.1 eV below the usual search's lowest in 1 of those cases. In one its lowest site was 1.6 eV (20%) higher.", "In 15 random cases on flat metals, two more layers with a finer k-mesh and more vacuum changed barriers by a mean of 0.01 eV (2% of their mean size) and at most 0.03 eV, and adsorption energies by a mean of 0.04 eV (1% or less of their mean size) and at most 0.14 eV. In 1 case the larger cell gave no barrier. In one more the two cells' lowest sites were unlike structures, 2.8 eV apart.", "In 11 random cases on flat metals, a wider cell changed barriers by a mean of 0.01 eV (3% of their mean size) and at most 0.07 eV, and adsorption energies by a mean of 0.04 eV (1% of their mean size) and at most 0.11 eV. In one more the two cells' lowest sites were unlike structures, 1.1 eV apart."], "meanings": "An adsorption energy is from the clean slab and the free atom, and is negative where the atom binds. A barrier for hopping is the highest saddle on the lowest route that was found from the adatom's lowest site to a copy of it, less that site's energy. A structure counts as rearranged, and not as a site, if an atom of the slab has left its place, or if the adatom lies over 2 Å below where it would touch the slab from above (by covalent radii). In an exchange the adatom takes a surface atom's place, and that atom becomes the adatom. Its barrier also counts from the lowest site.", "energies_eV": {"barrier for hopping, in the easiest direction": {"r²SCAN+rVV10": 0.047, "PBEsol": 0.035, "RPBE": 0.04}, "barrier for exchange with a surface atom": {"r²SCAN+rVV10": 0.561, "PBEsol": 0.504, "RPBE": 0.553}, "adsorption energy": {"r²SCAN+rVV10": -0.616, "PBEsol": -0.63, "RPBE": -0.192}}, "agreement_between_methods": ["The barrier for hopping spans 0.012 eV among these 3 methods, or 30% of their mean size.", "The adsorption energy spans 0.438 eV among these 3 methods, or 91% of their mean size.", "Of the easiest hop and exchange, the easiest hop is lower in r²SCAN+rVV10, PBEsol and RPBE.", "They agree on the sign of each energy that more than one of them gives."], "rates_per_second": {"about": "At 25, 100, 250 and 400 °C, for crossing one copy of that saddle from the site that its barrier counts from, by transition-state theory with no tunnelling or recrossing. Every method takes r²SCAN+rVV10's prefactors, which treat the adatom alone, on a held slab, as a quantum harmonic oscillator. The prefactors haven't been checked against measurements, and an error of 0.1 eV in a barrier changes a rate 49-fold at 25 °C and 5.6-fold at 400 °C.", "hopping, in the easiest direction": {"prefactor": "1.6e12, 1.6e12, 1.6e12, 1.6e12 (from vibrations of 2.0, 2.0 and 2.8 THz at the site, and 2.5 and 2.9 THz across the saddle)", "note": "The barrier is under 3 kT from 25 °C in r²SCAN+rVV10, PBEsol and RPBE. The motion is then no longer by separate hops, and the rate is only a scale.", "r²SCAN+rVV10": "2.6e11, 3.7e11, 5.7e11, 7.1e11", "PBEsol": "4.1e11, 5.4e11, 7.4e11, 8.8e11", "RPBE": "3.4e11, 4.6e11, 6.6e11, 8.1e11", "fastest_over_slowest": "1.6, 1.5, 1.3, 1.2"}, "exchange with a surface atom": {"prefactor": "1.6e12, 1.6e12, 1.6e12, 1.6e12 (assumed to be that for hopping in the easiest direction, so these rates may be tenfold off or more)", "r²SCAN+rVV10": "5.3e2, 4.3e4, 6.3e6, 1.0e8", "PBEsol": "4.9e3, 2.5e5, 2.2e7, 2.7e8", "RPBE": "7.2e2, 5.5e4, 7.6e6, 1.2e8", "fastest_over_slowest": "9.2, 5.9, 3.5, 2.7"}}, "routes_in_r²SCAN+rVV10": {"barrier for hopping, in the easiest direction": "Routes of this height span the whole plane. On the corrected potential one of them has 2 moves, of 1.8 and 1.8 Å, and advances by (-3.2, 0.0) Å.", "barrier for exchange with a surface atom": "On the corrected potential the Mg atom that is pushed out ends 2.5 Å from where the adatom was."}, "sites_and_saddles_in_r²SCAN+rVV10": {"lowest site": {"place": "an fcc hollow (above no atom of the second layer)", "nearest_neighbours_A": "3 Mg at 2.72", "height_over_the_clean_slab's_outermost_atom_A": 1.78, "most_displaced_atom_of_the_slab": "Mg, by 0.17 Å", "adatom's_Hirshfeld_moment_muB": 0.0, "change_in_the_work_function_eV": -0.08, "atoms_around_the_adatom_A": "Zn 0.00 0.00 0.00; Mg -1.67 0.97 -1.91; Mg 0.01 -1.93 -1.91; Mg 1.68 0.97 -1.90; Mg -3.16 -1.83 -1.77; Mg 0.01 3.66 -1.77; Mg 3.17 -1.83 -1.77"}, "saddle of the hop": {"energy_over_the_lowest_site_eV": 0.047, "place": "0.3 Å from a bridge", "nearest_neighbours_A": "2 Mg at 2.65, 1 Mg at 2.95", "height_over_the_clean_slab's_outermost_atom_A": 1.76, "most_displaced_atom_of_the_slab": "Mg, by 0.26 Å", "adatom's_Hirshfeld_moment_muB": 0.0, "change_in_the_work_function_eV": -0.07, "adatom's_rough_share_of_the_motion_along_the_path": 0.85, "atoms_around_the_adatom_A": "Zn 0.00 0.00 0.00; Mg -0.56 1.70 -1.96; Mg 1.19 -1.34 -1.96; Mg -2.07 -1.20 -1.73; Mg 2.60 1.49 -1.72; Mg -3.68 1.55 -1.78; Mg -0.50 -3.97 -1.78"}, "saddle of the exchange": {"energy_over_the_lowest_site_eV": 0.561, "nearest_neighbours_A": "1 Mg at 2.52, 1 Mg at 2.55, 1 Mg at 2.74", "height_over_the_clean_slab's_outermost_atom_A": 1.26, "most_displaced_atom_of_the_slab": "Mg, by 1.69 Å, with its neighbours 1 Zn at 2.52, 1 Mg at 2.86, 1 Mg at 3.01 Å", "adatom's_Hirshfeld_moment_muB": 0.0, "change_in_the_work_function_eV": -0.12, "adatom's_rough_share_of_the_motion_along_the_path": 0.47, "atoms_around_the_adatom_A": "Zn 0.00 0.00 0.00; Mg -0.71 -2.42 0.09; Mg 1.27 1.58 -1.55; Mg -2.00 1.34 -1.29; Mg 2.46 -1.39 -1.14; Mg -3.55 -1.48 -1.25; Mg 1.11 -0.49 -3.89"}, "end of the exchange": {"nearest_neighbours_A": "1 Mg at 2.56, 2 Mg at 2.66, 2 Mg at 2.75, 1 Mg at 2.98", "height_over_the_clean_slab's_outermost_atom_A": -0.73, "most_displaced_atom_of_the_slab": "Mg, by 1.60 Å, with its neighbours 1 Zn at 2.56, 2 Mg at 3.06 Å", "place": "in the place of the atom that it pushed out", "adatom's_Hirshfeld_moment_muB": 0.0, "change_in_the_work_function_eV": -0.21, "atoms_around_the_adatom_A": "Zn 0.00 0.00 0.00; Mg 0.00 -1.37 2.16; Mg 1.67 0.29 -2.05; Mg -1.67 0.29 -2.05; Mg 1.60 2.11 0.73; Mg -1.60 2.11 0.73; Mg 0.00 -2.39 -1.78; Mg 2.93 -0.72 0.66; Mg -2.94 -0.72 0.66; Mg 0.00 2.95 -1.89; Mg 1.61 -3.56 0.75; Mg -1.61 -3.56 0.75"}, "other site 1": {"energy_over_the_lowest_site_eV": 0.042, "place": "an hcp hollow (above an atom of the second layer)", "nearest_neighbours_A": "3 Mg at 2.73", "height_over_the_clean_slab's_outermost_atom_A": 1.8, "most_displaced_atom_of_the_slab": "Mg, by 0.16 Å", "adatom's_Hirshfeld_moment_muB": 0.0, "change_in_the_work_function_eV": -0.07, "atoms_around_the_adatom_A": "Zn 0.00 0.00 0.00; Mg 1.67 -0.98 -1.92; Mg -0.01 1.94 -1.92; Mg -1.69 -0.97 -1.92; Mg 3.15 1.82 -1.80; Mg -0.01 -3.65 -1.80; Mg -3.17 1.82 -1.80"}}, "clean_surface": {"work_function_eV": {"r²SCAN+rVV10": 3.96, "PBEsol": 3.86, "RPBE": 3.73}}, "free_atom": {"moment_muB": {"r²SCAN+rVV10": 0.0, "PBEsol": 0.0, "RPBE": 0.0}}, "run_times": ["r²SCAN+rVV10 relaxation of a bulk metal in the DFT code (2 atoms): 15 s on 8 vCPUs (AMD EPYC).", "r²SCAN+rVV10 relaxation of a clean slab (64 atoms): 142 s on 16 vCPUs (AMD EPYC).", "search for sites and paths on the learned potential PET-MAD-S v1.6.0 (65 atoms): 113 s on 8 vCPUs (Intel Xeon).", "r²SCAN+rVV10 single points that steer the search in the DFT code, 6 runs (65 atoms): 8 to 29 s each on one H100.", "search for sites and paths on the learned potential PET-MAD-S v1.6.0, corrected to the DFT points so far, 5 runs (65 atoms): 142 to 208 s each on 8 vCPUs (Intel Xeon).", "r²SCAN+rVV10 points that settle a minimum, and its search for lower states, in the DFT code, 4 runs (65 atoms): 25 to 44 s each on one H100.", "r²SCAN+rVV10 points that settle a saddle, and its search for lower states, in the DFT code, 3 runs (65 atoms): 28 to 66 s each on one H100.", "r²SCAN+rVV10 single point of a clean slab, with the search for lower states, in the DFT code (64 atoms): 157 s on 16 vCPUs (AMD EPYC).", "r²SCAN+rVV10 states of a free atom in the DFT code (1 atoms): 23 s on 8 vCPUs (AMD EPYC).", "r²SCAN+rVV10 single points for the adatom's vibrations in the DFT code, 2 runs (65 atoms): 16 to 39 s each on one H100.", "PBEsol relaxation of a bulk metal in the DFT code (2 atoms): 7 s on 8 vCPUs (AMD EPYC).", "PBEsol relaxation of a clean slab, 2 runs (64 atoms): 26 to 138 s each on 16 vCPUs (AMD EPYC, Intel Xeon).", "PBEsol single point of a clean slab, with the search for lower states, in the DFT code (64 atoms): 162 s on 16 vCPUs (Intel Xeon).", "PBEsol states of a free atom in the DFT code (1 atoms): 11 s on 8 vCPUs (AMD EPYC).", "PBEsol points that settle a minimum, and its search for lower states, in the DFT code, 2 runs (65 atoms): 21 to 34 s each on one H100.", "PBEsol points that settle a saddle, and its search for lower states, in the DFT code, 2 runs (65 atoms): 29 to 32 s each on one H100.", "RPBE relaxation of a bulk metal in the DFT code (2 atoms): 7 s on 8 vCPUs (AMD EPYC).", "RPBE relaxation of a clean slab, 2 runs (64 atoms): 17 to 274 s each on 16 vCPUs (AMD EPYC, Intel Xeon).", "RPBE single point of a clean slab, with the search for lower states, in the DFT code (64 atoms): 136 s on 16 vCPUs (AMD EPYC).", "RPBE states of a free atom in the DFT code (1 atoms): 7 s on 8 vCPUs (AMD EPYC).", "RPBE points that settle a minimum, and its search for lower states, in the DFT code, 2 runs (65 atoms): 24 to 25 s each on one H100.", "RPBE points that settle a saddle, and its search for lower states, in the DFT code, 2 runs (65 atoms): 29 s each on one H100."]}